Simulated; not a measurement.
{"material": "amorphous B₃₄Al₃₃Si₃₃ oxide", "family": "silicate glasses and oxynitrides", "design": {"base": "Si", "second": "B", "second_percent": 34, "third": "Al", "third_percent": 33, "fourth": null, "fourth_percent": 0, "nitrogen": 0}, "nominal_atomic_percent": {"Al": 12.38, "B": 12.76, "O": 62.48, "Si": 12.38}, "method": "One cell of this glass, which learned potentials quenched from the melt and DFT then relaxed. One cell's values scatter about the glass's. Springs kept the hot anions from pairing. So fast a quench leaves more disorder than a real glass has, and the composition may really crystallise or unmix. VASP then calculated the cells in r²SCAN+rVV10 at one k-point, without spin. A cell counts as relaxed if no force is over 0.15 eV/Å. A learned potential proposes how the ions follow a strain or a field, and directions in which it slides are pinned. That can leave one cell's modulus a fifth too high. The moduli are Voigt's averages, an upper bound. Neighbours are counted within 1.32 times the cation's usual distance to its three nearest anions, and their means are over the cations. The mean bond length averages each kind of bond's median. The formation energy is from the elements' crystals and molecules, whose runs had their own cutoff and k-meshes, with no correction. The electrons' responses are plain r²SCAN's. The spectrum is of independent electrons on a finer mesh, with the empty bands raised by HSE06's shift. Tauc's line is fitted where α is 30,000 to 200,000 per cm, and no gap is given where it ends well below the cells' lowest transitions. The index is at 633 nm, from ε∞ in a finite field, with that spectrum's dispersion.", "check_against_measurements": {"summary": "Against measurements on dense films and bulk glasses of oxides and oxynitrides, this method's mean error, and its root-mean-square error in a change, were: density 1% low and 5% (45 cases); Young's modulus 18% low and 21% (29 cases); index 1% high and 3% (34 cases); dielectric constant κ 3% low and 37% (76 cases); Tauc gap 13% low and 23% (31 cases, and 1 with no value). Over amorphous materials of all sorts, they were 1% high and 2% for 50 bond lengths, and 1% high and 13% for 53 coordination numbers. No formation energy or thermal conductivity was compared.", "properties": {"density": {"bar": "met", "least_change_taken_as_resolved": "12%"}, "Young's modulus": {"bar": "missed, with an error in a change of 21% (23% among films), against a bar of 11% and 64% for predicting no change", "least_change_taken_as_resolved": "26%"}, "refractive index": {"bar": "missed, with an error in a change of 4.1% among films, against a bar of 3.5% and 19% for predicting no change", "least_change_taken_as_resolved": "7%"}, "dielectric constant κ": {"bar": "missed, with an error in a change of 37% (45% among films), against a bar of 15% and 90% for predicting no change", "least_change_taken_as_resolved": "57%"}, "Tauc gap": {"bar": "missed, with an error in a change of 23%, against a bar of 9% and 39% for predicting no change", "least_change_taken_as_resolved": "26%"}, "mean bond length": {"bar": "missed, with an error in a change of 2.7% among films, against a bar of 2% and 22% for predicting no change", "least_change_taken_as_resolved": "4%"}, "mean coordination number": {"bar": "missed, with an error in a change of 13% (15% among films), against a bar of 10% and 69% for predicting no change", "least_change_taken_as_resolved": "17%"}}}, "atoms_in_the_cell": {"Al": 12, "B": 12, "O": 60, "Si": 12}, "density_g_per_cm3": 2.321, "youngs_modulus_gpa": 50.697, "mean_coordination": 3.694, "mean_bond_length_angstrom": 1.602, "formation_energy_ev_per_atom": -2.865, "bulk_modulus_gpa": 27.017, "shear_modulus_gpa": 21.351, "failures": [], "structure_from_the_learned_potential": {"cubic_cell_side_angstrom": 10.79, "positions_angstrom": {"Al": [[10.557, 8.186, 7.459], [0.827, 2.472, 1.638], [3.924, 2.713, 1.03], [6.373, 10.266, 6.47], [7.509, 2.634, 5.298], [1.166, 4.134, 7.341], [2.878, 0.796, 3.073], [3.334, 6.214, 3.517], [3.094, 9.924, 6.63], [7.027, 3.201, 2.162], [4.881, 1.203, 5.043], [10.099, 6.151, 5.873]], "B": [[1.85, 7.668, 5.458], [9.586, 5.772, 3.086], [6.801, 8.716, 8.895], [8.528, 9.094, 2.648], [9.648, 2.18, 3.414], [8.079, 5.228, 1.011], [3.082, 8.896, 2.531], [5.491, 0.56, 2.099], [4.812, 10.406, 0.553], [1.934, 1.116, 8.511], [0.199, 2.209, 9.852], [5.785, 6.303, 8.888]], "O": [[5.969, 7.644, 8.758], [8.821, 2.289, 2.174], [6.715, 8.824, 5.502], [7.796, 8.674, 9.867], [10.777, 0.968, 6.006], [2.445, 0.901, 4.733], [2.48, 0.432, 9.514], [4.928, 3.594, 8.082], [1.758, 8.848, 10.407], [4.607, 10.635, 6.149], [0.211, 7.3, 8.825], [3.637, 3.552, 10.396], [9.043, 2.346, 4.571], [10.643, 9.866, 7.777], [2.461, 5.302, 2.354], [1.038, 2.158, 8.686], [8.597, 5.225, 2.292], [2.522, 10.019, 2.357], [6.718, 1.323, 2.046], [9.803, 2.86, 9.636], [9.056, 7.645, 6.448], [8.006, 8.237, 1.75], [10.543, 4.987, 7.01], [2.394, 6.598, 4.891], [4.691, 0.694, 3.293], [7.278, 4.169, 0.752], [8.78, 10.417, 2.274], [1.592, 3.098, 6.028], [0.607, 7.463, 6.065], [8.278, 0.953, 10.663], [5.634, 10.023, 1.575], [0.468, 4.075, 1.211], [4.782, 5.392, 3.941], [3.105, 9.07, 8.115], [10.75, 6.27, 2.557], [6.589, 1.115, 5.567], [7.183, 2.769, 9.085], [10.09, 8.233, 0.273], [2.245, 0.765, 7.185], [6.652, 9.829, 8.135], [6.76, 3.523, 3.905], [4.62, 1.007, 0.845], [8.684, 10.211, 6.064], [6.751, 5.417, 8.477], [2.358, 8.93, 5.444], [4.268, 9.619, 10.434], [0.502, 1.575, 0.185], [8.853, 8.673, 3.908], [8.919, 1.09, 8.007], [7.252, 3.643, 6.637], [4.567, 5.859, 9.339], [9.378, 5.719, 4.405], [0.148, 1.924, 3.158], [8.258, 6.247, 0.118], [2.546, 2.134, 2.002], [5.082, 3.373, 2.205], [2.463, 4.631, 8.311], [3.632, 7.794, 2.688], [1.261, 6.412, 0.286], [4.425, 2.864, 4.852]], "Si": [[3.861, 4.406, 9.044], [8.239, 0.892, 1.47], [8.525, 7.839, 0.253], [1.47, 1.55, 5.846], [0.63, 7.673, 10.314], [5.118, 3.864, 3.82], [2.881, 9.624, 9.579], [9.779, 0.173, 6.996], [6.539, 3.858, 8.041], [8.508, 1.928, 9.336], [8.299, 8.733, 5.433], [1.059, 5.5, 1.604]]}}, "structure_relaxed_by_dft": {"cubic_cell_side_angstrom": 10.779, "positions_angstrom": {"Al": [[10.555, 8.174, 7.468], [0.84, 2.47, 1.619], [3.928, 2.716, 1.022], [6.379, 10.26, 6.463], [7.514, 2.631, 5.294], [1.132, 4.085, 7.357], [2.873, 0.791, 3.062], [3.334, 6.19, 3.51], [3.086, 9.923, 6.6], [7.035, 3.2, 2.162], [4.89, 1.192, 5.027], [10.073, 6.127, 5.9]], "B": [[1.847, 7.643, 5.456], [9.574, 5.748, 3.094], [6.792, 8.723, 8.896], [8.535, 9.079, 2.66], [9.655, 2.185, 3.415], [8.076, 5.215, 1.002], [3.061, 8.867, 2.529], [5.495, 0.561, 2.094], [4.824, 10.405, 0.533], [1.938, 1.144, 8.487], [0.193, 2.231, 9.836], [5.765, 6.309, 8.872]], "O": [[5.962, 7.649, 8.751], [8.823, 2.285, 2.177], [6.702, 8.81, 5.499], [7.781, 8.679, 9.882], [10.761, 0.95, 5.986], [2.434, 0.885, 4.717], [2.471, 0.457, 9.494], [4.907, 3.595, 8.072], [1.754, 8.87, 10.4], [4.611, 10.623, 6.138], [0.214, 7.292, 8.838], [3.624, 3.561, 10.386], [9.049, 2.354, 4.573], [10.636, 9.856, 7.776], [2.462, 5.253, 2.363], [1.043, 2.202, 8.662], [8.579, 5.207, 2.298], [2.526, 10.002, 2.348], [6.723, 1.32, 2.051], [9.782, 2.873, 9.619], [9.051, 7.634, 6.463], [8.002, 8.219, 1.769], [10.495, 4.943, 7.029], [2.389, 6.575, 4.88], [4.684, 0.686, 3.283], [7.28, 4.15, 0.736], [8.783, 10.401, 2.273], [1.57, 3.1, 6.006], [0.611, 7.43, 6.086], [8.272, 0.959, 10.655], [5.636, 10.008, 1.562], [0.474, 4.067, 1.168], [4.79, 5.388, 3.943], [3.082, 9.079, 8.09], [10.742, 6.234, 2.557], [6.6, 1.107, 5.541], [7.159, 2.765, 9.074], [10.086, 8.238, 0.296], [2.241, 0.78, 7.163], [6.655, 9.84, 8.132], [6.759, 3.511, 3.903], [4.637, 1.021, 0.831], [8.657, 10.195, 6.077], [6.736, 5.416, 8.475], [2.344, 8.914, 5.431], [4.27, 9.636, 10.395], [0.495, 1.574, 0.17], [8.862, 8.671, 3.924], [8.915, 1.099, 7.999], [7.228, 3.636, 6.627], [4.542, 5.866, 9.321], [9.374, 5.714, 4.417], [0.169, 1.933, 3.15], [8.27, 6.243, 0.119], [2.553, 2.123, 1.985], [5.085, 3.366, 2.204], [2.437, 4.624, 8.293], [3.607, 7.761, 2.67], [1.288, 6.439, 0.317], [4.421, 2.848, 4.845]], "Si": [[3.836, 4.413, 9.03], [8.243, 0.888, 1.474], [8.518, 7.838, 0.266], [1.461, 1.55, 5.821], [0.638, 7.684, 10.322], [5.117, 3.857, 3.82], [2.874, 9.634, 9.556], [9.766, 0.17, 6.993], [6.519, 3.86, 8.033], [8.489, 1.933, 9.328], [8.288, 8.712, 5.441], [1.068, 5.484, 1.6]]}}, "run_times": ["melt and quench on the learned potential PET-MAD-S 1.6 (with VASP's single points, to correct its pressure), 6 runs (96 to 104 atoms): 5,415 to 9,594 s each on 4 vCPUs (AMD EPYC, Intel Xeon).", "r²SCAN+rVV10 relaxation in VASP, 6 runs (96 to 104 atoms): 299 to 595 s each on 16 vCPUs (AMD EPYC, Intel Xeon).", "r²SCAN response to a field in VASP, 4 runs (99 to 104 atoms): 935 to 1,406 s each on 16 vCPUs (AMD EPYC, Intel Xeon).", "r²SCAN response to a field in VASP (again, by damped steps, as the Born charges had missed their sum rule), 3 runs (99 to 101 atoms): 1,525 to 1,967 s each on 16 vCPUs (AMD EPYC).", "r²SCAN+rVV10 force constants in VASP, 4 runs (99 to 104 atoms): 338 to 864 s each on 16 vCPUs (AMD EPYC, Intel Xeon).", "r²SCAN+rVV10 elastic constants in VASP, 5 runs (96 to 101 atoms): 774 to 1,507 s each on 16 vCPUs (AMD EPYC, Intel Xeon).", "HSE06 levels in VASP, 4 runs (99 to 104 atoms): 114 to 183 s each on 16 vCPUs (AMD EPYC).", "r²SCAN optical spectrum in VASP, 4 runs (99 to 104 atoms): 418 to 500 s each on 16 vCPUs (AMD EPYC, Intel Xeon).", "r²SCAN+rVV10 elastic constants in VASP, with no result: 1,220 s on 16 vCPUs (AMD EPYC)."]}